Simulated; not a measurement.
{"formula": "NiPtSi2", "space_group": "P2_1/m", "property": "barrier to an atom's migration", "of": {"atom": "Si", "mechanism": "interstitial", "path": "the easiest"}, "method": {"name": "a search for hops in the learned potential PET-MAD, which gave no path to be calculated in r²SCAN", "program": "UPET 0.3.1 and ASE 3.30", "known_error": "For self-interstitials in our tests, plain r²SCAN was within 0.06 eV of the measured barrier in four pure metals, and 0.8 eV above it in platinum."}, "notes": ["The search ran in the learned potential PET-MAD, in a supercell of 64 atoms that repeats every 10.5 Å, with the crystal's lattice held. The interstitial and its saddles were then relaxed again in a cell of 320 atoms (15.8 Å), whose energies are given.", "Within one search, any second potential only recalculates the energies, with no atom moved, and its figures aren't given here.", "The values leave out spin–orbit coupling."], "values": {"barrier_eV": null}, "structure": {"cell": {"a": 5.298, "b": 3.489, "c": 5.858, "beta": 90.32}, "sites": [["Ni", "2e", 0.0045, 0.25, 0.3078], ["Pt", "2e", 0.5011, 0.25, 0.1994], ["Si", "2e", 0.1608, 0.25, 0.918], ["Si", "2e", 0.7023, 0.25, 0.5812]], "relaxed_in": "r²SCAN", "starting_structure": "an ordered model of a disordered alloy, made by putting other elements into a structure from the Materials Project or the Crystallography Open Database and relaxing it with the learned potential PET-OMat"}, "ground_state": {"method": "r²SCAN", "program": "dft", "energy_above_hull_meV_per_atom": 0, "magnetic_order": "none"}, "notes_on_the_results": {"notes": ["No barrier is given, since in the learned potential PET-MAD the extra Si takes a site of Ni and pushes that atom out, which would then move on in its place.", "The interstitial can rest in several forms. The lowest turned up only along one of the paths, and is at (0.98, 0.25, 0.23), with 1 Ni at 2.19 Å and 4 Si at 2.30 to 2.48 Å (1 atom of Ni has moved 1.7 Å). Form A, which is 0.25 eV higher, is at (0.00, 0.25, 0.26), with 1 Ni at 2.24 Å and 5 Si at 2.30 to 2.56 Å (1 atom of Ni has moved 2.1 Å). Form B, which is 1.14 eV higher, is at (0.29, 0.25, 0.59), with 3 Ni at 2.29 to 2.42 Å, 4 Si at 2.33 to 2.42 Å and 3 Pt at 2.44 to 2.56 Å. Form C, which is 1.60 eV higher, is at (0.01, 0.75, 0.42), with 3 Ni at 2.13 to 2.22 Å and 4 Si at 2.18 to 2.52 Å. Form D, which is 1.69 eV higher, is at (0.19, 0.75, 0.07), with 4 Si at 2.25 to 2.34 Å, 3 Pt at 2.39 to 2.52 Å and 3 Ni at 2.41 to 2.46 Å.", "Energies are counted from the interstitial's lowest form. The interstitial's lowest hops are one from form B to form C, of 1.61 Å along a, with its saddle at 1.68 eV in the smaller cell; one from form A to form B, in which 2 atoms move together, by 2.17 and 2.02 Å, at 1.87 eV in the smaller cell; one from form A to form D, of 2.21 Å, at 1.88 eV in the smaller cell; one from form C to form D, in which 2 atoms move together, by 2.17 and 1.97 Å, at 1.93 eV in the smaller cell; one from form A to form D, in which 2 atoms move together, by 2.10 and 1.97 Å, at 2.07 eV in the smaller cell. A saddle that is given only for the smaller cell couldn't be followed into the larger. Of 40 candidate hops, 14 were followed to a saddle.", "As the potential relaxes them, without DFT, the hops that it followed to a saddle cross the crystal along b at 1.88 eV, which fails a check and may be far off. That figure doesn't count as a value. Halfway along, and roughly relaxed by the potential in the smaller cell, one hop whose saddle wasn't reached lies at 1.34 eV. The search broke down there, so that is no result. Its band had its highest image at 6.70 eV when given up, which is no result either. Every barrier, place, length and energy here, but the perfect crystal's, comes from structures that the learned potential relaxed and DFT didn't."]}, "run_times": {"this_property": ["The learned potential PET-MAD, relaxations and nudged elastic bands for an interstitial's hops (65 atoms, at least 14 paths, minima and saddles relaxed again with 321 atoms): 2.2 h on 16 vCPUs (Intel Xeon)."]}}